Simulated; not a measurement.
{"formula": "CeCoIn5", "space_group": "P4/mmm", "property": "the elastic constants, and the bulk, shear and Young's moduli", "method": {"name": "small strains, starting from the crystal as relaxed in BLYP", "program": "our DFT code", "run_in": "BLYP", "as_run": ["Our DFT code strained the relaxed crystal, in BLYP."], "in_general": "The cell is strained slightly along each independent direction, its atoms are relaxed, and the elastic constants are read from the stresses, in the ground state's own method and magnetic order. The moduli are Hill's means for a dense polycrystal at 0 K. They say how a perfect crystal gives at first, and nothing of when it yields or breaks. Our DFT code, VASP or ABINIT gives the forces and stresses, and our own scripts fit the constants to them. Outside our DFT code they also relax the atoms, and they correct VASP's stress for its cutoff."}, "notes": ["Our DFT code strained the relaxed crystal, in BLYP."], "caution": "Some of these results are doubtful; see the notes after them.", "structure": {"cell": {"a": 4.76, "c": 7.762}, "sites": [["Ce", "1a", 0, 0, 0], ["Co", "1b", 0, 0, 0.5], ["In", "1c", 0.5, 0.5, 0], ["In", "4i", 0, 0.5, 0.3098]], "relaxed_in": "BLYP", "starting_structure": "a measured one from the Crystallography Open Database"}, "values": {"bulk_modulus_in_GPa": 49, "shear_modulus_in_GPa": 27, "Young's_modulus_in_GPa": 69}, "notes_on_the_results": {"notes": ["Elastic constants in GPa (atoms relaxed under strains of about 2%, x along a and y in the plane of a and b): C₁₁ = 86.7, C₁₂ = 28.6, C₁₃ = 31.3, C₃₃ = 87.7, C₄₄ = 23.8, C₆₆ = 33.6.", "A polycrystal, by Hill's mean: bulk modulus 49.3 GPa, shear modulus 27.3 GPa, Young's modulus 69.2 GPa, Poisson's ratio 0.27.", "The constants are rough, as the moments change abruptly under strain."], "on_the_method": {"caveats": ["The constants are rough, as the moments change abruptly under strain."]}}, "run_times": {"this_calculation": ["Our DFT code, BLYP relaxation in a fixed cell for the elastic constants, 5 runs (14 atoms, 900 k-points, spin-polarised): from 97 s (3 steps) to 8.1 min (4 steps) on 16 vCPUs, summing to 26 min."]}}